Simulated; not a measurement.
{"material": "amorphous Zr₀.₆Si₀.₄O₂ on GaN", "family": "amorphous insulators on GaN and silicon carbide", "design": {"channel": "GaN", "host": "Zr", "guest": "Si", "share": 0.4, "nitrogen": 0}, "what": "one cell of amorphous Zr₀.₆Si₀.₄O₂", "formula": "Zr21O70Si14", "method": "Quenched from the melt with the learned potential PET-MAD, which also gave the vibrations, and relaxed with its cell in r²SCAN (our DFT code). The gap with vibrations is from one snapshot, so its difference from the gap at rest is noisy. A gap is at Γ. It passes over one filled level for every 20 anions, and up to as many empty ones that are spread over fewer than ten atoms. The optical permittivity is from r²SCAN in VASP.", "check_against_measurements": {"summary": "Barriers for holes were compared with 18 photoemission values from three groups, mostly of simple oxides on GaN. A change of insulator within one group's values was 0.63 eV off, against 1.03 eV for predicting no change, but among the metal oxides alone it was hardly better than predicting no change. Barriers for electrons failed the same check (1.6 eV off, no better than no change), and oxynitrides, the interface's own dipole and the other properties are unchecked.", "properties": {"barrier for holes": {"bar": "missed, with an error in a change of 0.63 eV, where 0.5 was allowed and predicting no change gives 1.03", "least_change_taken_as_resolved": "0.65 eV"}}, "failed": {"barrier for electrons": "an error in a change of 1.63 eV, against a bar of 0.50 and 1.60 for predicting no change"}}, "caveats": ["The hybrid's gaps of these glasses can miss those of real films by about 2 eV either way. Silica's is 9.9 eV against a measured 8.9 (Afanas'ev and Stesmans, 2000), and MgO's barriers on GaN are 2.3 eV for holes and 0.1 for electrons, against a measured 1.2 and 2.8 (Supardan and colleagues, 2019)."], "caution": "Some of these results are doubtful; see the notes after them.", "quench_ps": 13.8, "partly_crystallised": false, "density_g_cm3": 3.734, "optical_permittivity_zz": 3.221, "gap_ev": {"r2scan": 4.438, "hse06": 5.555, "dielectric_dependent_pbe0": 6.921, "dielectric_dependent_pbe0_with_vibrations": 6.838}, "cations": {"Si": {"anions_around": 4.0, "median_bond_angstrom": 1.623}, "Zr": {"anions_around": 6.0, "median_bond_angstrom": 2.112}}, "largest_force_left_ev_angstrom": 0.045, "structure_from_learned_potential": {"lattice_angstrom": [[11.593, 0.0, 0.0], [0.0, 11.593, 0.0], [0.0, 0.0, 11.593]], "sites_fractional": [["Si", 0.7999, 0.7415, 0.9022], ["O", 0.6613, 0.0625, 0.7415], ["O", 0.4703, 0.3164, 0.8787], ["Si", 0.6002, 0.7644, 0.6164], ["O", 0.4321, 0.9256, 0.4097], ["O", 0.803, 0.4672, 0.5743], ["O", 0.2818, 0.5355, 0.9447], ["O", 0.079, 0.1376, 0.641], ["O", 0.9155, 0.6261, 0.2065], ["O", 0.1853, 0.7729, 0.1609], ["O", 0.4134, 0.9808, 0.8155], ["O", 0.9975, 0.8923, 0.1711], ["O", 0.8426, 0.3744, 0.2949], ["O", 0.3568, 0.7257, 0.3434], ["Zr", 0.1052, 0.2838, 0.7282], ["Si", 0.4024, 0.7953, 0.4543], ["Zr", 0.0463, 0.6452, 0.7482], ["O", 0.9149, 0.3211, 0.7056], ["Si", 0.8292, 0.3318, 0.5968], ["Zr", 0.5932, 0.2452, 0.7882], ["O", 0.2311, 0.6865, 0.7623], ["Si", 0.0101, 0.2016, 0.1626], ["Zr", 0.7245, 0.1683, 0.0529], ["O", 0.3513, 0.6117, 0.1444], ["O", 0.2255, 0.2063, 0.8181], ["O", 0.5715, 0.2907, 0.4133], ["O", 0.7418, 0.851, 0.8318], ["Zr", 0.2667, 0.0562, 0.8902], ["O", 0.8747, 0.7896, 0.0144], ["O", 0.0276, 0.4188, 0.4108], ["O", 0.6736, 0.6475, 0.6387], ["O", 0.5881, 0.2483, 0.1439], ["Zr", 0.718, 0.0309, 0.5757], ["Si", 0.0262, 0.7121, 0.4904], ["O", 0.7051, 0.2605, 0.605], ["Zr", 0.8292, 0.9398, 0.1401], ["O", 0.2224, 0.0066, 0.3296], ["O", 0.5792, 0.4522, 0.5704], ["O", 0.353, 0.119, 0.0228], ["Zr", 0.3417, 0.8328, 0.732], ["Si", 0.1258, 0.47, 0.496], ["O", 0.1109, 0.722, 0.3824], ["Si", 0.2433, 0.6655, 0.9019], ["Zr", 0.8594, 0.4568, 0.1464], ["Zr", 0.7875, 0.6805, 0.3139], ["Zr", 0.1637, 0.9632, 0.1644], ["O", 0.4966, 0.2489, 0.6393], ["Zr", 0.8352, 0.0187, 0.8272], ["O", 0.1215, 0.1289, 0.1305], ["O", 0.1609, 0.3841, 0.597], ["Zr", 0.5778, 0.9493, 0.8745], ["Zr", 0.4104, 0.7884, 0.1051], ["Si", 0.5766, 0.3143, 0.5477], ["Zr", 0.4498, 0.2508, 0.0319], ["O", 0.9307, 0.5004, 0.983], ["O", 0.033, 0.3072, 0.897], ["O", 0.519, 0.885, 0.0107], ["O", 0.7527, 0.9939, 0.9874], ["O", 0.6823, 0.0791, 0.4236], ["O", 0.5835, 0.1341, 0.9389], ["O", 0.6882, 0.5869, 0.4168], ["O", 0.5155, 0.7346, 0.5088], ["O", 0.7048, 0.0639, 0.1945], ["O", 0.224, 0.5155, 0.41], ["O", 0.6964, 0.6595, 0.953], ["O", 0.8737, 0.0126, 0.6464], ["O", 0.3423, 0.7559, 0.9354], ["O", 0.4308, 0.1148, 0.2948], ["Zr", 0.0537, 0.9755, 0.6687], ["O", 0.3591, 0.9287, 0.1885], ["O", 0.3187, 0.8115, 0.5663], ["O", 0.524, 0.808, 0.7285], ["O", 0.7814, 0.339, 0.042], ["O", 0.0612, 0.5871, 0.5629], ["O", 0.7603, 0.8336, 0.2511], ["O", 0.8956, 0.7112, 0.4443], ["O", 0.1063, 0.6826, 0.9353], ["O", 0.193, 0.9465, 0.9964], ["O", 0.0393, 0.7964, 0.6051], ["O", 0.8985, 0.1277, 0.1149], ["O", 0.3484, 0.3845, 0.0897], ["O", 0.1166, 0.5583, 0.1358], ["O", 0.2102, 0.9428, 0.7426], ["Si", 0.3592, 0.9978, 0.3137], ["Zr", 0.8559, 0.3563, 0.8792], ["O", 0.8882, 0.2635, 0.4909], ["O", 0.815, 0.1823, 0.8831], ["O", 0.0853, 0.4938, 0.8023], ["O", 0.8917, 0.6796, 0.8136], ["Si", 0.9418, 0.3158, 0.3736], ["O", 0.0142, 0.3388, 0.1214], ["Zr", 0.5924, 0.1601, 0.3022], ["Si", 0.6218, 0.6143, 0.0655], ["Zr", 0.0293, 0.7176, 0.1012], ["Si", 0.6847, 0.5413, 0.5471], ["O", 0.9973, 0.9756, 0.8293], ["O", 0.7027, 0.3758, 0.8083], ["O", 0.6806, 0.8687, 0.5737], ["O", 0.5163, 0.5313, 0.0154], ["Si", 0.381, 0.5123, 0.0515], ["O", 0.0, 0.2109, 0.3038], ["O", 0.7106, 0.5536, 0.1561], ["Zr", 0.2236, 0.6313, 0.2813], ["Zr", 0.0941, 0.4462, 0.9883], ["O", 0.5608, 0.713, 0.1416]]}, "structure_after_r2scan": {"lattice_angstrom": [[11.716, 0.294, -0.04], [0.294, 11.274, -0.327], [-0.04, -0.327, 11.563]], "sites_fractional": [["Si", 0.7969, 0.7313, 0.8959], ["O", 0.6539, 0.0632, 0.7353], ["O", 0.4684, 0.3304, 0.8762], ["Si", 0.5963, 0.7733, 0.6253], ["O", 0.4087, 0.9356, 0.4412], ["O", 0.8048, 0.4652, 0.5471], ["O", 0.2938, 0.5312, 0.9403], ["O", 0.0941, 0.1231, 0.6617], ["O", 0.9238, 0.6241, 0.2136], ["O", 0.161, 0.7622, 0.1823], ["O", 0.396, 0.9992, 0.8341], ["O", 0.9959, 0.8997, 0.155], ["O", 0.854, 0.3586, 0.2793], ["O", 0.342, 0.7186, 0.3753], ["Zr", 0.1011, 0.2853, 0.7307], ["Si", 0.3838, 0.8029, 0.4812], ["Zr", 0.0518, 0.6325, 0.7478], ["O", 0.9171, 0.3314, 0.6913], ["Si", 0.8371, 0.3294, 0.5773], ["Zr", 0.598, 0.2586, 0.7872], ["O", 0.2297, 0.6739, 0.7529], ["Si", 0.0129, 0.1846, 0.1336], ["Zr", 0.7239, 0.1835, 0.0503], ["O", 0.353, 0.6391, 0.1389], ["O", 0.2066, 0.2497, 0.878], ["O", 0.577, 0.2969, 0.4062], ["O", 0.7389, 0.8442, 0.8292], ["Zr", 0.2446, 0.0724, 0.9336], ["O", 0.8674, 0.779, 0.0127], ["O", 0.0404, 0.3917, 0.3941], ["O", 0.6768, 0.6543, 0.6414], ["O", 0.5846, 0.257, 0.1454], ["Zr", 0.7193, 0.0328, 0.5709], ["Si", 0.0211, 0.7002, 0.496], ["O", 0.717, 0.259, 0.5897], ["Zr", 0.8298, 0.9403, 0.1303], ["O", 0.2169, 0.0291, 0.3301], ["O", 0.5848, 0.4627, 0.5646], ["O", 0.3562, 0.1336, 0.041], ["Zr", 0.3371, 0.843, 0.7546], ["Si", 0.1295, 0.4495, 0.4865], ["O", 0.1083, 0.7144, 0.3943], ["Si", 0.2491, 0.6578, 0.891], ["Zr", 0.8738, 0.4576, 0.1439], ["Zr", 0.7855, 0.6893, 0.3129], ["Zr", 0.1655, 0.9461, 0.1789], ["O", 0.5111, 0.2562, 0.6322], ["Zr", 0.8228, 0.0196, 0.8256], ["O", 0.1219, 0.1034, 0.0843], ["O", 0.1597, 0.3647, 0.5897], ["Zr", 0.569, 0.9652, 0.8727], ["Zr", 0.4138, 0.8113, 0.0839], ["Si", 0.5866, 0.3204, 0.5424], ["Zr", 0.4523, 0.2646, 0.0289], ["O", 0.9432, 0.5019, 0.9869], ["O", 0.003, 0.2949, 0.8841], ["O", 0.5209, 0.9173, 0.0177], ["O", 0.7439, 0.0015, 0.982], ["O", 0.6716, 0.0674, 0.4183], ["O", 0.5811, 0.1483, 0.9373], ["O", 0.6821, 0.6046, 0.4132], ["O", 0.4979, 0.7386, 0.5324], ["O", 0.7235, 0.0829, 0.1942], ["O", 0.2243, 0.4991, 0.4049], ["O", 0.7006, 0.644, 0.9436], ["O", 0.8757, 0.0107, 0.6466], ["O", 0.3541, 0.7451, 0.9151], ["O", 0.4327, 0.1065, 0.301], ["Zr", 0.052, 0.9622, 0.6877], ["O", 0.357, 0.9008, 0.2234], ["O", 0.2966, 0.8299, 0.5891], ["O", 0.5232, 0.8267, 0.7401], ["O", 0.779, 0.3552, 0.0343], ["O", 0.0556, 0.5688, 0.5576], ["O", 0.767, 0.8444, 0.25], ["O", 0.8924, 0.711, 0.4491], ["O", 0.1151, 0.6908, 0.93], ["O", 0.2528, 0.9216, 0.0304], ["O", 0.0358, 0.7822, 0.6191], ["O", 0.8995, 0.1266, 0.0808], ["O", 0.3539, 0.4023, 0.1036], ["O", 0.1247, 0.5421, 0.1183], ["O", 0.1952, 0.9424, 0.7905], ["Si", 0.3539, 0.0013, 0.3317], ["Zr", 0.8455, 0.3749, 0.8702], ["O", 0.8995, 0.2476, 0.4735], ["O", 0.7887, 0.1964, 0.8664], ["O", 0.0969, 0.4768, 0.8061], ["O", 0.8936, 0.6611, 0.8102], ["Si", 0.9518, 0.2926, 0.3554], ["O", 0.0256, 0.325, 0.1109], ["Zr", 0.5904, 0.1568, 0.2977], ["Si", 0.6287, 0.6157, 0.0614], ["Zr", 0.0261, 0.6992, 0.0938], ["Si", 0.6863, 0.5493, 0.538], ["O", 0.9816, 0.9672, 0.8415], ["O", 0.6951, 0.3965, 0.7939], ["O", 0.6717, 0.8713, 0.5715], ["O", 0.5241, 0.5267, 0.0233], ["Si", 0.3867, 0.5252, 0.0532], ["O", 0.0076, 0.1808, 0.2758], ["O", 0.7214, 0.5666, 0.157], ["Zr", 0.229, 0.6279, 0.2894], ["Zr", 0.1105, 0.4132, 0.9807], ["O", 0.5653, 0.7298, 0.1238]]}, "notes_on_the_results": {"known_limit": "Against 12 measured cases on GaN and SiC, ten of this method's conduction edges were within about 0.8 eV, as often high as low. MgO's was about 3 eV too low, and that of an oxide of Al and Ti 1.5 eV too high. So a change in the barrier for electrons between insulators was no better than predicting none. "}, "run_times": ["r²SCAN and HSE06 on the channel's crystal in our DFT code (4 atoms): 11 s on 16 vCPUs (Intel Xeon).", "melt, quench and vibrations of the glass with PET-MAD, 6 runs (105 atoms): 1,181 to 1,304 s each on 4 vCPUs (Intel Xeon).", "r²SCAN relaxation of the glass in our DFT code, 6 runs (105 atoms): 92 to 478 s each on 16 vCPUs (AMD EPYC, Intel Xeon).", "levels of the glass in our DFT code, once with HSE06 and twice with dielectric-dependent PBE0, 6 runs (105 atoms): 206 to 408 s each on 16 vCPUs (AMD EPYC, Intel Xeon).", "melt and quench of the insulator on the channel with PET-MAD, 10 runs (288 atoms): 1,072 to 1,802 s each on 16 vCPUs (AMD EPYC).", "r²SCAN relaxation of the stack in our DFT code, 10 runs (378 atoms): 328 to 845 s each on 16 vCPUs (AMD EPYC, Intel Xeon)."]}